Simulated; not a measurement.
{"formula": "Sc4Pt3Ge", "space_group": "R-3m", "property": "optical response and colour of a metal", "method": {"name": "r²SCAN", "program": "dft", "known_error": "In our tests on 21 metals, its reflectance near 633 nm missed the measured one by 4 percentage points in the median, but by 19 to 28 in copper, TiN and AuAl₂, and in an earlier test by 38 in VN."}, "notes": ["The spectrum is that of independent particles, without local fields or spin–orbit coupling. The free electrons' damping isn't calculated, but taken as 0.1 eV. The transitions between bands are smeared by 0.1 eV, and their lifetimes, which would smooth peaks and dips, are left out.", "A reflectance is a flat surface's at normal incidence, and the colour is that of its mirror reflection in daylight. They and ε are means over polarisations. The film is free-standing and has that mean ε, and the sunlight is AM1.5G. The sphere is far smaller than the wavelength, and a value for a range is a mean over photon energy. The dip is the lowest clear local minimum from 390 to 750 nm, and its place is only rough.", "The lowest plasmon is taken as the first energy at which ε₁ rises through zero with an ε₂ under 2, or under 5 if that zero is sharp. The strongest peak of energy loss can lie far higher. Over 8 eV ε₁ often grazes zero, so the plasmon can be many eV wide, and another zero could have counted. Its energy hasn't been tested against measurement."], "structure": {"cell": {"a": 4.669, "c": 22.881}, "sites": [["Sc", "6c", 0, 0, 0.1224], ["Sc", "6c", 0, 0, 0.3731], ["Pt", "3a", 0, 0, 0], ["Pt", "6c", 0, 0, 0.2456], ["Ge", "3b", 0, 0, 0.5]], "relaxed_in": "r²SCAN", "starting_structure": "a calculated one from the Alexandria database"}, "values": {"unscreened_plasma_energy_of_free_electrons_eV": 4.95, "least_unscreened_plasma_energy_over_polarisations_eV": 4.3, "polarisation_of_plasmon_and_onset": "across c", "lowest_plasmon_eV": 12.99, "interband_onset_eV": null, "reflectance_percent": {"450 nm": 33, "550 nm": 40, "633 nm": 46, "650 nm": 49}, "permittivity_at_633_nm": {"ε1": -2.1, "ε2": 8.8}, "dip_in_reflectance": {"wavelength_nm": 440, "reflectance_percent": 33}, "interband_ε2": {"0.5 eV": 77, "0.75 eV": 41, "1 eV": 24, "1.25 eV": 16, "1.5 eV": 12, "2 eV": 8.4, "3 eV": 9.1, "5 eV": 15}, "plasmonic_quality_−ε1/ε2_at_633_nm": 0.24, "colour_CIELAB": {"L*": 69, "a*": 2, "b*": 7, "C*": 7}, "sunlight_absorbed_by_an_opaque_piece_percent": 42, "daylight_through_a_10_nm_film_percent": 43, "width_of_hyperbolic_range_eV": 0.0, "absorption_of_a_small_sphere_in_water_um2_per_um3": {"400 to 700 nm": 21, "700 to 1350 nm": 7.4}, "mean_interband_ε2_from_800_to_2500_nm": 29}, "ground_state": {"method": "r²SCAN", "program": "dft", "energy_above_hull_meV_per_atom": 83, "magnetic_order": "none"}, "notes_on_the_results": {"notes": ["The free electrons' plasma energy is 4.95 eV (5.2 across c and 4.3 along c). The plasmon is given for light polarised across c, where the crystal conducts best. That polarisation's ε₁ first rises through zero at 2.11 eV, but with an ε₂ of 8.6 that is too damped to count as a plasmon. The lowest zero that is sharp, or has little loss, is the plasmon at 12.99 eV.", "Up to 8 eV, the mean ε₂ of the transitions between bands has a local peak of 16 at 4.6 eV. For light polarised across c, the ε₂ of the transitions between bands is already over 1 at 0.3 eV, the lowest energy that is looked at, so no onset is given. A clear window, in which it stays under 1 just above the plasmon, is looked for only where the plasmon lies under 5 eV.", "Between 0.5 and 5 eV, a small sphere of it in water absorbs with its most prominent peak at 1.99 eV, where its cross-section for each volume is 23 μm² per μm³ and ε is −1.8 + 8.4i for the polarisation that absorbs most. By 5 eV that cross-section has risen further, to 35. The sphere's plasmon needs ε₁ near −3.5 and a small ε₂."]}, "run_times": {"this_property": ["r²SCAN single point with independent-particle optics (8 atoms, 500 k-points, 135 bands, k·p interpolation between the k-points): 84 s on 4 vCPUs (AMD EPYC)."]}}